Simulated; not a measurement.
{"formula": "C2H10CeCl3O3", "space_group": "P-1", "property": "Bader charges", "method": {"name": "r²SCAN+rVV10, with Bader's analysis of the density", "program": "our DFT code", "known_error": "In our tests on over 100 crystals, our DFT code's and VASP's mean charges of an element differed by 0.01 e in the median, and by about 0.3 e at most, in perchlorates, where our DFT code's match a calculation with all the electrons."}, "notes": ["Sites are numbered by element in the order of the structure's list, and are given only where an element's atoms differ by 0.05 e or more.", "A Bader charge is not an oxidation state: in a salt it's usually smaller, and in an alloy it also counts how the atoms share the space.", "Our own script averages the atoms' charges, and gives any maximum of the density on a bond between two like atoms of a non-metal or metalloid to those atoms.", "The remaining notes are on the crystal's structure and ground state.", "r²SCAN leaves the 4f electron of trivalent Ce at the Fermi level, which can make an insulator a metal. A partly filled 4f shell has several states in r²SCAN, and a calculation can end in one that is up to 0.1 eV per atom above the lowest.", "r²SCAN+rVV10 can choose the wrong magnetic order, or give one to a crystal that really has none."], "caution": "The crystal's structure or ground state is in some doubt; see the notes after the results.", "structure": {"cell": {"a": 6.936, "b": 8.703, "c": 8.627, "alpha": 65.73, "beta": 73.05, "gamma": 89.29}, "sites": [["Ce", "2i", 0.0999, 0.2741, 0.4249], ["H", "2i", 0.0695, -0.0138, 0.7714], ["H", "2i", 0.1781, 0.5638, 0.0551], ["H", "2i", 0.2012, 0.2278, 0.8654], ["H", "2i", 0.2117, 0.0052, 0.9532], ["H", "2i", 0.3498, 0.7508, 0.1401], ["H", "2i", 0.3947, 0.1425, 0.7464], ["H", "2i", 0.4743, 0.7243, 0.9411], ["H", "2i", 0.4352, 0.785, 0.6436], ["H", "2i", 0.4562, 0.6389, 0.5852], ["H", "2i", 0.4679, 0.3957, 0.8583], ["C", "2i", 0.2371, 0.1217, 0.8308], ["C", "2i", 0.4124, 0.6604, 0.0866], ["O", "2i", 0.1015, 0.1078, 0.7371], ["O", "2i", 0.2583, 0.5245, 0.1376], ["O", "2i", 0.4685, 0.2882, 0.3858], ["Cl", "2i", 0.0723, 0.7273, 0.8397], ["Cl", "2i", 0.2207, 0.5209, 0.5366], ["Cl", "2i", 0.2495, 0.9881, 0.3734]], "relaxed_in": "r²SCAN+rVV10", "starting_structure": "a measured one from the Crystallography Open Database"}, "values": {"mean_charges_e": {"Ce": 2.19, "H": 0.28, "C": 0.44, "O": -1.21, "Cl": -0.73}, "charges_of_unlike_sites_e": {"H1": 0.61, "H2": 0.62, "H3": 0.06, "H4": 0.05, "H5": 0.04, "H6": 0.05, "H7": 0.05, "H8": 0.62, "H9": 0.62, "H10": 0.05}, "mean_basin_volumes_Å3": {"Ce": 18.3, "H": 4.8, "C": 9.3, "O": 15.3, "Cl": 30.8}}, "ground_state": {"method": "r²SCAN+rVV10", "program": "our DFT code", "energy_above_hull_meV_per_atom": 84, "magnetic_order": "ferromagnetic", "kind_of_order_is_decided_in_this_method": false}, "notes_on_the_results": {"notes": ["The remaining notes are on the crystal's structure and ground state.", "The magnetic order is undecided, since the lowest states are too close to rank with confidence.", "The gap depends on the order: in r²SCAN+rVV10 and on the same k-points, another state, with opposed spins and no net moment, has a gap that is 0.05 eV wider.", "Beside the open 4f shell of trivalent Ce, the gap in r²SCAN+rVV10 usually opens at the 4f levels, and one of this size was typically a third of HSE06's in our tests."]}, "run_times": {"this_property": ["Our DFT code, r²SCAN+rVV10 single point with Bader charges (38 atoms, 96 k-points, spin-polarised): 7.5 min on 16 vCPUs (AMD EPYC)."]}}